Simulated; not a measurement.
{"formula": "Mn6GaC", "space_group": "R-3", "property": "altermagnetism and spin splitting", "method": {"name": "r²SCAN", "program": "dft", "known_error": "Its classing of a given order agreed with a second analysis for all 137 antiferromagnets in our tests, so it is as sure as the calculated order and structure."}, "notes": ["The remaining notes are on the crystal's structure and ground state.", "r²SCAN can give a metal moments that are too large, or that the real one lacks, and can choose the wrong order.", "r²SCAN's large moments on Mn made several metals' volumes over 5% too large in our tests."], "structure": {"cell": {"a": 7.322, "c": 6.692}, "sites": [["Mn", "18f", 0.0474, 0.2434, 0.6656], ["Ga", "3a", 0, 0, 0], ["C", "3b", 0, 0, 0.5]], "relaxed_in": "r²SCAN", "starting_structure": "a calculated one from the Alexandria database"}, "values": {"is_altermagnet": false, "largest_spin_moment_within_a_sphere_μB": 3.0}, "ground_state": {"method": "r²SCAN", "program": "dft", "energy_above_hull_meV_per_atom": 51, "magnetic_order": "antiferromagnetic"}, "notes_on_the_results": {"notes": ["In the calculated order, spins are opposed in all of the Mn–Mn pairs at 2.71 Å and in half at 2.75 Å. The real crystal's pattern can be another.", "It isn't an altermagnet, since a translation takes one spin's atoms to the other's, which makes the two spins' bands the same at every k-point. None of the orders that were searched is one.", "The remaining notes are on the crystal's structure and ground state.", "The crystal's relaxation began in space group P-1 with 8 atoms in the primitive cell, and ended within 0.03 Å of the higher symmetry of space group R-3."]}}